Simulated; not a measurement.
{"series": "Knocking atoms off fluorinated anatase TiO₂(001), with 4.7 terminal F per nm², along the normal", "what_changes": "the kicked atoms", "about": "These values are gathered from the members' own records, and the series may have further members that aren't given here. A pair of members is compared in the methods that have both. The methods disagree on it if two put it in opposite orders, each by more than any stated margin, and it's otherwise too close to tell if one is within that margin. Signs are counted likewise. A percentage is null where the mean size is within the margin. Agreement between methods doesn't show that they're right.", "quantities": [{"quantity": "the least kick that takes it off, in eV", "methods_and_checks": ["Molecular dynamics in r²SCAN in VASP, on few k-points, with each threshold found to within 3%. Where surfaces are compared, each has one site, chosen for its few bonds to the host, and beside a foreign atom if any is. It needn't be the easiest site. A group's atoms all get the same velocity, and the threshold for a recoil of just one of them could be quite different. A sample was searched again in other functionals. Three thresholds in r²SCAN were checked against electron-beam damage. A threshold's largest part is the energy to free an atom, which was checked by 24 elements' cohesive energies, without zero-point or spin–orbit terms. In r²SCAN those are a mean of 0.36 eV (6%) off, and the differences between elements 0.51 eV (25%), of which 94% have the right sign. The three thresholds meet the marks that were set beforehand, and those differences miss theirs, of 20%. Neither check has a surface of this sort, so it's unchecked."], "members": [{"member": "F from atom 108, with 1 bond to Ti", "r²SCAN": 6.98}, {"member": "O from atom 102, with 2 bonds to Ti", "r²SCAN": 10.2}, {"member": "O from atom 87, with 3 bonds to Ti", "r²SCAN": 13.2}, {"member": "Ti from atom 93, with 5 bonds to O", "note": "TiO₂ leaves.", "r²SCAN": 15.7}, {"member": "TiF from atom 96, with 4 bonds to O", "note": "TiFO leaves.", "r²SCAN": 14.7}]}, {"quantity": "the frozen removal energy, in eV", "methods_and_checks": ["In VASP, on few k-points. The energy to take the kicked atoms far away with every atom frozen, theirs and the slab's, as single points on the r²SCAN structure. The slab and the free atoms are each neutral, and each the lowest that a few starting spins led to. The other methods start from r²SCAN's electronic states, and only rVV10 has long-range dispersion. Nothing relaxes, so it's more than a desorption energy. It can't be measured."], "members": [{"member": "F from atom 108, with 1 bond to Ti", "r²SCAN": 5.79, "r²SCAN+rVV10": 5.86, "PBEsol": 6.11, "RPBE": 5.51, "HSE06": 5.35}, {"member": "O from atom 102, with 2 bonds to Ti", "r²SCAN": 8.85, "r²SCAN+rVV10": 8.94, "PBEsol": 9.29, "RPBE": 8.34, "HSE06": 8.33}, {"member": "O from atom 87, with 3 bonds to Ti", "r²SCAN": 8.62, "r²SCAN+rVV10": 8.72, "PBEsol": 8.94, "RPBE": 7.89, "HSE06": 8.31}, {"member": "Ti from atom 93, with 5 bonds to O", "r²SCAN": 21.83, "r²SCAN+rVV10": 22.07, "PBEsol": 22.42, "RPBE": 20.31, "HSE06": 21.61}, {"member": "TiF from atom 96, with 4 bonds to O", "r²SCAN": 16.64, "r²SCAN+rVV10": 16.89, "PBEsol": 16.91, "RPBE": 15.2, "HSE06": 16.29}], "agreement": {"margin": 0.1, "all methods": {"on_each_member's_sign": {"agree": 5, "disagree": 0}, "on_each_pair's_order": {"agree": 9, "disagree": 0, "too_close_to_tell": 1}}, "r²SCAN+rVV10 against r²SCAN": {"on_each_member's_sign": {"agree": 5, "disagree": 0}, "on_each_pair's_order": {"agree": 10, "disagree": 0}, "mean_difference": 0.15, "mean_absolute_difference_as_percent_of_the_mean_size": 1.2, "mean_absolute_difference_in_changes_between_members_as_percent_of_their_mean_size": 1.3}, "PBEsol against r²SCAN": {"on_each_member's_sign": {"agree": 5, "disagree": 0}, "on_each_pair's_order": {"agree": 10, "disagree": 0}, "mean_difference": 0.388, "mean_absolute_difference_as_percent_of_the_mean_size": 3.1, "mean_absolute_difference_in_changes_between_members_as_percent_of_their_mean_size": 1.9}, "RPBE against r²SCAN": {"on_each_member's_sign": {"agree": 5, "disagree": 0}, "on_each_pair's_order": {"agree": 10, "disagree": 0}, "mean_difference": -0.896, "mean_absolute_difference_as_percent_of_the_mean_size": 7.3, "mean_absolute_difference_in_changes_between_members_as_percent_of_their_mean_size": 8.5}, "HSE06 against r²SCAN": {"on_each_member's_sign": {"agree": 5, "disagree": 0}, "on_each_pair's_order": {"agree": 9, "disagree": 0, "too_close_to_tell": 1}, "mean_difference": -0.368, "mean_absolute_difference_as_percent_of_the_mean_size": 3.0, "mean_absolute_difference_in_changes_between_members_as_percent_of_their_mean_size": 1.8}}}]}